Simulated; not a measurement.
{"formula": "Ru2MnAl", "space_group": "P4/mmm", "property": "altermagnetism and spin splitting", "method": {"name": "r²SCAN", "program": "dft", "known_error": "Its classing of a given order agreed with a second analysis for all 137 antiferromagnets in our tests, so it is as sure as the calculated order and structure."}, "notes": ["The remaining notes are on the crystal's structure and ground state.", "r²SCAN can give a metal moments that are too large, or that the real one lacks, and can choose the wrong order."], "caution": "The crystal's structure or ground state is in some doubt; see the notes after the results.", "values": {"is_altermagnet": false, "largest_spin_moment_within_a_sphere_μB": 3.13}, "structure": {"cell": {"a": 2.968, "c": 5.996}, "sites": [["Ru", "2g", 0, 0, 0.2478], ["Mn", "1c", 0.5, 0.5, 0], ["Al", "1d", 0.5, 0.5, 0.5]], "relaxed_in": "r²SCAN", "starting_structure": "a calculated one from the Open Quantum Materials Database"}, "ground_state": {"method": "r²SCAN", "program": "dft", "energy_above_hull_meV_per_atom": 35, "magnetic_order": "antiferromagnetic"}, "notes_on_the_results": {"notes": ["In the calculated order, spins are opposed in 1/4 of the Mn–Mn pairs at 2.97 Å and in half at 4.20 Å. The real crystal's pattern can be another.", "It isn't an altermagnet, since a translation takes one spin's atoms to the other's, which makes the two spins' bands the same at every k-point. None of the orders that were searched is one.", "The remaining notes are on the crystal's structure and ground state.", "The crystal lies 35 meV per atom above another structure of this formula, one from the Materials Project in space group Fm-3m.", "In its magnetic order, a distortion shifts atoms by up to 0.02 Å, which is averaged out in the structure that is given."]}}